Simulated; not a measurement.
{"formula": "Y4SnGeTe2", "space_group": "I-4m2", "property": "Bader charges", "method": {"name": "r²SCAN+rVV10, with Bader's analysis of the density", "program": "our DFT code", "known_error": "In our tests on over 100 crystals, our DFT code's and VASP's mean charges of an element differed by 0.01 e in the median, and by about 0.3 e at most, in perchlorates, where our DFT code's match a calculation with all the electrons."}, "notes": ["A Bader charge is not an oxidation state: in a salt it's usually smaller, and in an alloy it also counts how the atoms share the space.", "Our own script averages the atoms' charges, and gives any maximum of the density on a bond between two like atoms of a non-metal or metalloid to those atoms.", "Electrons between the atoms, as in an electride, count as an atom's unless the density has a maximum there.", "The values leave out spin–orbit coupling."], "structure": {"cell": {"a": 6.098, "c": 12.277}, "sites": [["Y", "4e", 0, 0, 0.2454], ["Y", "4f", 0, 0.5, 0.0148], ["Sn", "2a", 0, 0, 0], ["Ge", "2c", 0, 0.5, 0.25], ["Te", "2b", 0, 0, 0.5], ["Te", "2d", 0, 0.5, 0.75]], "relaxed_in": "r²SCAN+rVV10", "starting_structure": "a calculated one from the Alexandria database"}, "values": {"mean_charges_e": {"Y": 1.7, "Sn": -1.9, "Ge": -2.02, "Te": -1.44}, "mean_basin_volumes_Å3": {"Y": 17.0, "Sn": 41.8, "Ge": 38.1, "Te": 40.2}}, "ground_state": {"method": "r²SCAN+rVV10", "program": "our DFT code", "energy_above_hull_meV_per_atom": 35, "magnetic_order": "none"}, "run_times": {"this_property": ["Our DFT code, r²SCAN+rVV10 single point with Bader charges (8 atoms, 392 k-points): 34 s on 4 vCPUs (AMD EPYC)."]}}